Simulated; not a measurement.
{"series": "Ions by the loss of NHtBu from Al(NHtBu)X2, in the gas", "what_changes": "the ligand X", "about": "These values are gathered from the members' own records, and the series may have further members that aren't given here. A pair of members is compared in the methods that have both. The methods disagree on it if two put it in opposite orders, each by more than any stated margin, and it's otherwise too close to tell if one is within that margin. Signs are counted likewise. A percentage is null where the mean size is within the margin. Agreement between methods doesn't show that they're right.", "quantities": [{"quantity": "the threshold at 0 K of dissociative attachment, with the electron on what is lost, in eV", "methods_and_checks": ["A threshold is the least energy that an electron has to bring for the parts at rest, with no barrier or resonance calculated, and a negative one means that the step gives out energy. Single points in PySCF, in a triple-zeta basis with diffuse functions (quadruple zeta for CCSD(T)), on ωB97X-D3(BJ) structures, with a shared spin–orbit shift and, unless the value is vertical, zero-point energy. A member may never have been made. Each ion has the lowest form that any start reached. Other isomers weren't searched for, and may lie lower. Thresholds of attachment aren't checked against measurements."], "members": [{"member": "e⁻ + AlH2(NHtBu) → AlH2 + NHtBu⁻ (X = H)", "ωB97M-V": 3.7, "PBE0-D3(BJ)": 3.55, "r²SCAN-D4": 3.47, "B2GP-PLYP-D3(BJ)": 3.65, "CCSD(T)": 3.6}, {"member": "e⁻ + AlMe2(NHtBu) → AlMe2 + NHtBu⁻ (X = Me)", "ωB97M-V": 3.73, "PBE0-D3(BJ)": 3.55, "r²SCAN-D4": 3.46, "B2GP-PLYP-D3(BJ)": 3.65, "CCSD(T)": 3.63}, {"member": "e⁻ + AlCl2(NHtBu) → AlCl2 + NHtBu⁻ (X = Cl)", "ωB97M-V": 3.63, "PBE0-D3(BJ)": 3.48, "r²SCAN-D4": 3.38, "B2GP-PLYP-D3(BJ)": 3.58, "CCSD(T)": 3.54}], "agreement": {"margin": 0.05, "all methods": {"on_each_member's_sign": {"agree": 3, "disagree": 0}, "on_each_pair's_order": {"agree": 2, "disagree": 0, "too_close_to_tell": 1}}, "PBE0-D3(BJ) against ωB97M-V": {"on_each_member's_sign": {"agree": 3, "disagree": 0}, "on_each_pair's_order": {"agree": 2, "disagree": 0, "too_close_to_tell": 1}, "mean_difference": -0.16, "mean_absolute_difference_as_percent_of_the_mean_size": 4.3, "mean_absolute_difference_in_changes_between_members_as_percent_of_their_mean_size": 30.0}, "r²SCAN-D4 against ωB97M-V": {"on_each_member's_sign": {"agree": 3, "disagree": 0}, "on_each_pair's_order": {"agree": 2, "disagree": 0, "too_close_to_tell": 1}, "mean_difference": -0.25, "mean_absolute_difference_as_percent_of_the_mean_size": 6.8, "mean_absolute_difference_in_changes_between_members_as_percent_of_their_mean_size": 40.0}, "B2GP-PLYP-D3(BJ) against ωB97M-V": {"on_each_member's_sign": {"agree": 3, "disagree": 0}, "on_each_pair's_order": {"agree": 2, "disagree": 0, "too_close_to_tell": 1}, "mean_difference": -0.06, "mean_absolute_difference_as_percent_of_the_mean_size": 1.6, "mean_absolute_difference_in_changes_between_members_as_percent_of_their_mean_size": 30.0}, "CCSD(T) against ωB97M-V": {"on_each_member's_sign": {"agree": 3, "disagree": 0}, "on_each_pair's_order": {"agree": 2, "disagree": 0, "too_close_to_tell": 1}, "mean_difference": -0.0967, "mean_absolute_difference_as_percent_of_the_mean_size": 2.6, "mean_absolute_difference_in_changes_between_members_as_percent_of_their_mean_size": 10.0}}}, {"quantity": "the threshold at 0 K of dissociative ionisation, in eV", "methods_and_checks": ["A threshold is the least energy that an electron has to bring for the parts at rest, with no barrier or resonance calculated, and a negative one means that the step gives out energy. Single points in PySCF, in a triple-zeta basis with diffuse functions (quadruple zeta for CCSD(T)), on ωB97X-D3(BJ) structures, with a shared spin–orbit shift and, unless the value is vertical, zero-point energy. A member may never have been made. Each ion has the lowest form that any start reached. Other isomers weren't searched for, and may lie lower. The check that follows covers only the members that are marked as within it. On 16 measured thresholds of dissociative ionisation (of halomethanes, three hydrides and three carbonyls), ωB97M-V is off by a mean of 0.25 eV (2.1%), which passes the limit of 3% that was set beforehand, as do its trends."], "members": [{"member": "e⁻ + AlH2(NHtBu) → AlH2⁺ + NHtBu + 2 e⁻ (X = H)", "ωB97M-V": 11.4, "PBE0-D3(BJ)": 11.37, "r²SCAN-D4": 11.38, "B2GP-PLYP-D3(BJ)": 11.43, "CCSD(T)": 11.51}, {"member": "e⁻ + AlMe2(NHtBu) → AlMe2⁺ + NHtBu + 2 e⁻ (X = Me)", "ωB97M-V": 10.46, "PBE0-D3(BJ)": 10.35, "r²SCAN-D4": 10.36, "B2GP-PLYP-D3(BJ)": 10.48, "CCSD(T)": 10.61}, {"member": "e⁻ + AlCl2(NHtBu) → AlCl2⁺ + NHtBu + 2 e⁻ (X = Cl)", "ωB97M-V": 12.1, "PBE0-D3(BJ)": 12.02, "r²SCAN-D4": 11.97, "B2GP-PLYP-D3(BJ)": 12.12, "CCSD(T)": 12.18}], "agreement": {"margin": 0.05, "all methods": {"on_each_member's_sign": {"agree": 3, "disagree": 0}, "on_each_pair's_order": {"agree": 3, "disagree": 0}}, "PBE0-D3(BJ) against ωB97M-V": {"on_each_member's_sign": {"agree": 3, "disagree": 0}, "on_each_pair's_order": {"agree": 3, "disagree": 0}, "mean_difference": -0.0733, "mean_absolute_difference_as_percent_of_the_mean_size": 0.6, "mean_absolute_difference_in_changes_between_members_as_percent_of_their_mean_size": 4.9}, "r²SCAN-D4 against ωB97M-V": {"on_each_member's_sign": {"agree": 3, "disagree": 0}, "on_each_pair's_order": {"agree": 3, "disagree": 0}, "mean_difference": -0.0833, "mean_absolute_difference_as_percent_of_the_mean_size": 0.7, "mean_absolute_difference_in_changes_between_members_as_percent_of_their_mean_size": 6.7}, "B2GP-PLYP-D3(BJ) against ωB97M-V": {"on_each_member's_sign": {"agree": 3, "disagree": 0}, "on_each_pair's_order": {"agree": 3, "disagree": 0}, "mean_difference": 0.0233, "mean_absolute_difference_as_percent_of_the_mean_size": 0.2, "mean_absolute_difference_in_changes_between_members_as_percent_of_their_mean_size": 0.6}, "CCSD(T) against ωB97M-V": {"on_each_member's_sign": {"agree": 3, "disagree": 0}, "on_each_pair's_order": {"agree": 3, "disagree": 0}, "mean_difference": 0.113, "mean_absolute_difference_as_percent_of_the_mean_size": 1.0, "mean_absolute_difference_in_changes_between_members_as_percent_of_their_mean_size": 4.3}}}, {"quantity": "the threshold at 0 K of dissociative attachment, with the electron on what remains, in eV", "methods_and_checks": ["A threshold is the least energy that an electron has to bring for the parts at rest, with no barrier or resonance calculated, and a negative one means that the step gives out energy. Single points in PySCF, in a triple-zeta basis with diffuse functions (quadruple zeta for CCSD(T)), on ωB97X-D3(BJ) structures, with a shared spin–orbit shift and, unless the value is vertical, zero-point energy. A member may never have been made. Each ion has the lowest form that any start reached. Other isomers weren't searched for, and may lie lower. Thresholds of attachment aren't checked against measurements."], "members": [{"member": "e⁻ + AlH2(NHtBu) → AlH2⁻ + NHtBu (X = H)", "ωB97M-V": 3.32, "PBE0-D3(BJ)": 3.16, "r²SCAN-D4": 3.17, "B2GP-PLYP-D3(BJ)": 3.45, "CCSD(T)": 3.3}, {"member": "e⁻ + AlMe2(NHtBu) → AlMe2⁻ + NHtBu (X = Me)", "ωB97M-V": 3.54, "PBE0-D3(BJ)": 3.38, "r²SCAN-D4": 3.38, "B2GP-PLYP-D3(BJ)": 3.57, "CCSD(T)": 3.46}, {"member": "e⁻ + AlCl2(NHtBu) → AlCl2⁻ + NHtBu (X = Cl)", "ωB97M-V": 1.93, "PBE0-D3(BJ)": 1.86, "r²SCAN-D4": 1.92, "B2GP-PLYP-D3(BJ)": 2.06, "CCSD(T)": 2.01}], "agreement": {"margin": 0.05, "all methods": {"on_each_member's_sign": {"agree": 3, "disagree": 0}, "on_each_pair's_order": {"agree": 3, "disagree": 0}}, "PBE0-D3(BJ) against ωB97M-V": {"on_each_member's_sign": {"agree": 3, "disagree": 0}, "on_each_pair's_order": {"agree": 3, "disagree": 0}, "mean_difference": -0.13, "mean_absolute_difference_as_percent_of_the_mean_size": 4.4, "mean_absolute_difference_in_changes_between_members_as_percent_of_their_mean_size": 5.6}, "r²SCAN-D4 against ωB97M-V": {"on_each_member's_sign": {"agree": 3, "disagree": 0}, "on_each_pair's_order": {"agree": 3, "disagree": 0}, "mean_difference": -0.107, "mean_absolute_difference_as_percent_of_the_mean_size": 3.6, "mean_absolute_difference_in_changes_between_members_as_percent_of_their_mean_size": 9.3}, "B2GP-PLYP-D3(BJ) against ωB97M-V": {"on_each_member's_sign": {"agree": 3, "disagree": 0}, "on_each_pair's_order": {"agree": 3, "disagree": 0}, "mean_difference": 0.0967, "mean_absolute_difference_as_percent_of_the_mean_size": 3.3, "mean_absolute_difference_in_changes_between_members_as_percent_of_their_mean_size": 6.2}, "CCSD(T) against ωB97M-V": {"on_each_member's_sign": {"agree": 3, "disagree": 0}, "on_each_pair's_order": {"agree": 3, "disagree": 0}, "mean_difference": -0.00667, "mean_absolute_difference_as_percent_of_the_mean_size": 2.0, "mean_absolute_difference_in_changes_between_members_as_percent_of_their_mean_size": 9.9}}}]}